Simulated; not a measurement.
{"formula": "CeTiGe", "space_group": "P4/nmm", "property": "a calculation that gave no result", "of": {"calculation": "magnetocrystalline anisotropy", "settings": {"functional": "r2SCAN", "self-consistent": false}}, "method": {"name": "magnetocrystalline anisotropy, for the crystal as relaxed in r²SCAN", "program": "dft"}, "notes": ["The remaining notes are on the crystal's structure and ground state.", "A real form can lie above another if it is made at high pressure or temperature. DFT can also misrank two forms, as r²SCAN puts rutile above anatase, and hcp Co above bcc.", "r²SCAN leaves the 4f electron of trivalent Ce at the Fermi level, which can make an insulator a metal. A partly filled 4f shell has several states in r²SCAN, and a calculation can end in one that is up to 0.1 eV per atom above the lowest.", "r²SCAN can give a metal moments that are too large, or that the real one lacks, and can choose the wrong order."], "caution": "The crystal's structure or ground state is in some doubt; see the notes after the results.", "structure": {"origin_choice": 2, "cell": {"a": 4.11, "c": 8.075}, "sites": [["Ce", "2c", 0.25, 0.25, 0.3512], ["Ti", "2a", 0.75, 0.25, 0], ["Ge", "2c", 0.25, 0.25, 0.7788]], "relaxed_in": "r²SCAN", "starting_structure": "a calculated one from the Materials Project"}, "ground_state": {"method": "r²SCAN", "program": "dft", "energy_above_hull_meV_per_atom": 20, "magnetic_order": "ferromagnetic", "kind_of_order_is_decided_in_this_method": false}, "notes_on_the_results": {"notes": ["The anisotropy is not settled, since the spins' response to spin–orbit coupling could not be solved.", "The remaining notes are on the crystal's structure and ground state.", "The crystal lies 20 meV per atom above another structure of this formula, one from the Materials Project in space group I4/mmm.", "The magnetic order is undecided, since the states that were compared may fill their orbitals differently."]}, "run_times": {"this_calculation": ["r²SCAN single point with force-theorem magnetic anisotropy, stopped by an error (6 atoms, 405 k-points, spin-polarised): 28 s on 16 vCPUs (AMD EPYC)."]}}